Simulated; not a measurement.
{"formula": "Cs2Hg3S4", "space_group": "Ibam", "property": "relaxed structure and ground state", "method": {"name": "rVV10", "program": "VASP 6.6.1", "in_general": "The crystal is relaxed with density functional theory in VASP, a plane-wave PAW code, using rVV10, a nonlocal van der Waals functional, with spin. DFT starts from a learned potential's guess (PET-MAD or PET-OMat) where that lies near the starting structure, and from the starting structure too where the guess goes far. A few collinear magnetic orders are tried wherever a moment survives, and the relaxation keeps the starting symmetry unless such an order lowers it. All this is at 0 K, for perfectly ordered crystals, without zero-point energy, spin–orbit coupling or a Hubbard U. VASP gives the energies, forces and stresses, and our own optimiser moves the atoms and the cell, with the stress corrected for the finite cutoff."}, "structure": {"cell": {"a": 6.346, "b": 11.855, "c": 14.402}, "sites": [["Cs", "8j", 0.2404, 0.3799, 0], ["Hg", "4a", 0, 0, 0.25], ["Hg", "8g", 0, 0.3429, 0.25], ["S", "16k", 0.2228, 0.1324, 0.1385]], "relaxed_in": "rVV10", "starting_structure": "a measured one from the Crystallography Open Database", "before_relaxation": {"space_group": "Ibam", "cell": {"a": 6.278, "b": 11.601, "c": 14.431}, "sites": [["Cs", "8j", 0.2418, 0.3788, 0], ["Hg", "4a", 0, 0, 0.25], ["Hg", "8g", 0, 0.3402, 0.25], ["S", "16k", 0.2205, 0.1316, 0.143]]}}, "values": {"volume_Å3_per_atom": 30.1, "density_g_per_cm3": 6.11, "formation_energy_eV_per_atom": -0.63, "band_gap_eV": 1.56, "least_direct_gap_eV": 1.58, "magnetic_order": "none"}, "measured": ["Measured at 293 K: a = 6.278 Å, b = 11.601 Å and c = 14.431 Å (Islam et al., Chemistry of Materials, 2014; COD 4002165). The relaxed volume is 3.1% larger. In the measured cell, the relaxed fractional coordinates put every atom within 0.07 Å of its measured place."], "notes_on_the_results": {"notes": ["Relaxed Cs₂Hg₃S₄: space group Ibam, 18 atoms in the primitive cell, 30.10 Å³ per atom, 6.11 g/cm³", "Neighbours: Cs has 8 S at 3.55 to 3.85 Å [CsS₈ cube]. Hg1 has 4 S at 2.65 Å [HgS₄ tetrahedron, angles 106 to 116°]. Hg2 has 2 S at 2.40 Å (166° apart) [2 more S at 3.29 Å]. S has 2 Hg at 2.40 and 2.65 Å (93° apart) and 4 Cs at 3.55 to 3.85 Å. The shortest Hg–Hg distance is 3.68 Å and Cs–Hg 3.94 Å.", "Formation energy: −0.630 eV per atom, from bcc Cs (space group Im-3m), bcc Hg (space group Im-3m; rVV10 puts this form 18 meV per atom lower than α-Hg) and orthorhombic S₈ (space group Fddd).", "Magnetism: no moments survive from a start with parallel spins.", "Band gap (rVV10): 1.56 eV, indirect, from a point near k = (0, 0.29, 0) to Γ. At their nearest, the two edges' k-points lie 0.16 Å⁻¹ apart. The least direct gap is 1.58 eV, at Γ. Here k is in the reciprocal axes of the conventional cell."]}, "run_times": {"this_calculation": ["VASP, rVV10 single point, 2 runs (18 atoms): 3.1 min (12 k-points, spin-polarised, light settings) and 3.1 min (45 k-points) on 32 vCPUs (AMD EPYC).", "The learned potential PET-OMat, finite-difference Hessian to precondition DFT's relaxation (18 atoms): 8 s on 4 vCPUs (AMD EPYC).", "VASP, rVV10 relaxation (18 atoms, 12 k-points, 5 steps): 8.1 min on 32 vCPUs (AMD EPYC).", "VASP, rVV10 single point with band energies (18 atoms, 24 k-points, bands at 70 k-points): 5.8 min on 32 vCPUs (AMD EPYC).", "Together these used 11 vCPU-hours."]}}